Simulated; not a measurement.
{"formula": "LuIrGe", "space_group": "Pnma", "property": "orbital make-up of the electronic states", "method": {"name": "r²SCAN, with Löwdin's projections of the states", "program": "our DFT code", "known_error": "In our tests on 61 crystals, our DFT code and VASP agreed within 0.05 eV on a centre and 1 point on a share nine times in ten, but another choice of orbitals often changes a share by 10 to 60% of itself, and typically moves a centre by 0.1 eV, or by 0.3 for an early metal's d and 0.7 for a metal's p."}, "notes": ["Our DFT code projects the states on free atoms' orbitals, made orthogonal by Löwdin's method, and our own script averages over energy, so counts and shares are approximate.", "A shell's centre is the mean energy of the middle 80% of its filled states, over all its element's atoms, and its marks are the means around their 10% and 90% points. Its count includes its share of the bonds, so a formally empty shell has one too.", "Energies are from the Fermi level, and states are counted down to −12 eV, or −17 for Lu 5d, Ge 4s and Ge 4p. A shell may have gaps between its marks, so its centre is a mean and needn't be a level. Weight in a distant band can pull a mark far out, and the centre too.", "Densities of states are of both spins, and are converged to about 5%, except beside narrow peaks and in dips. Those at the Fermi level are averaged over about 0.1 eV, so beside a steep edge they take in its tail.", "The rest of the states lies in shells that aren't named, such as most elements' outer s, or in no orbital, as between the atoms. Most metals' empty p shells aren't projected on, so their neighbours' counts and shares take in part of that weight.", "The d shell of Lu is wide enough to take in part of the neighbours' states, so its weight in the filled states and at the Fermi level can be too high.", "r²SCAN puts Lu's filled 4f levels too high, so their centre is too shallow.", "These states are calculated without spin–orbit coupling, which would split Ir 5d and Lu 4f."], "values": {"filled_shells": {"Lu 5d": {"electrons_per_atom": 2.2, "centre_eV": -3.09, "lower_mark_eV": -8.4, "upper_mark_eV": -0.6}, "Lu 4f": {"electrons_per_atom": 14.0, "centre_eV": -4.72, "lower_mark_eV": -4.8, "upper_mark_eV": -4.6}, "Ir 5d": {"electrons_per_atom": 8.0, "centre_eV": -3.04, "lower_mark_eV": -5.2, "upper_mark_eV": -1.3}, "Ge 4s": {"electrons_per_atom": 1.3, "centre_eV": -9.67, "lower_mark_eV": -10.8, "upper_mark_eV": -4.6}, "Ge 4p": {"electrons_per_atom": 2.9, "centre_eV": -3.87, "lower_mark_eV": -6.0, "upper_mark_eV": -0.9}}, "states_at_the_fermi_level_per_eV_per_atom": 0.28, "mean_states_per_eV_per_atom_in_ranges_from_the_fermi_level": {"−1.5 to 0 eV": 0.54, "−0.3 to 0 eV": 0.3, "0 to 0.3 eV": 0.26, "0 to 1.5 eV": 0.41}, "shares_at_the_fermi_level_percent": {"Lu 5d": 37, "Ir 5d": 32, "Ge 4p": 20, "Ge 4s": 3, "the rest": 7}, "states_at_the_fermi_level_per_eV_per_atom_of_its_element": {"Lu 5d": 0.31, "Lu 4f": 0.002, "Ir 5d": 0.27, "Ge 4s": 0.022, "Ge 4p": 0.17}}, "structure": {"cell": {"a": 6.697, "b": 4.215, "c": 7.554}, "sites": [["Lu", "4c", 0.0099, 0.25, 0.1907], ["Ir", "4c", 0.1612, 0.25, 0.5626], ["Ge", "4c", 0.2883, 0.25, 0.8851]], "relaxed_in": "r²SCAN", "starting_structure": "a measured one from the Crystallography Open Database"}, "ground_state": {"method": "r²SCAN", "program": "our DFT code", "energy_above_hull_meV_per_atom": 0, "magnetic_order": "none"}, "notes_on_the_results": {"notes": ["Within 1.5 eV of the Fermi level the density of states, per eV and atom and averaged over about 0.1 eV, is highest (0.79) at −1.15 eV. Within 1.5 eV of the Fermi level it is lowest (0.25) at +0.20 eV."]}, "run_times": {"this_property": ["Our DFT code, r²SCAN single point with density of states (12 atoms, 270 k-points, 1,440-point k-mesh for the density of states): 51 s on 16 vCPUs (AMD EPYC)."]}}